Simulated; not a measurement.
{"formula": "SrAg2SiSe3S", "space_group": "P1", "property": "lattice thermal conductivity", "of": {"temperature_K": 600}, "method": {"name": "the phonons' Boltzmann equation with three-phonon, four-phonon and isotope scattering, and wave-like tunnelling between branches, on forces from r²SCAN+rVV10", "program": "The DFT code, phono3py 4.13 and FourPhonon 1.3, with our own scripts for the force constants", "known_error": "In our tests near 300 K, some in PBEsol, crystals that were too anharmonic for this method or had imaginary modes came out at 0.3 to 4 times the measured value."}, "notes": ["Se and S are ordered here on sites with like surroundings, over which a real sample may mix them at random. The conductivity is the ordered model's. Scattering by disorder is left out, so the disordered alloy's may be several times lower, above all where it mixes unlike masses.", "An element's sites are numbered in the order in which the structure lists them.", "Wavevectors q are in the reciprocal axes of the conventional cell.", "The remaining notes are on the crystal's structure and ground state.", "r²SCAN+rVV10 puts Cu's and Ag's filled d levels too high, so such a compound's gap is typically 0.6 to 1.1 eV too narrow, and can close."], "caution": "Some of these results are doubtful; see the notes after them.", "values": {"conductivity_W_per_m_K": null}, "structure": {"cell": {"a": 6.233, "b": 6.305, "c": 6.322, "alpha": 104, "beta": 111.96, "gamma": 112.37}, "sites": [["Ag", "1a", 0, 0, 0], ["Ag", "1a", -0.0006, 0.4004, 0.3718], ["Sr", "1a", 0.4974, 0.1866, 0.6751], ["Si", "1a", 0.511, 0.6871, 0.1769], ["Se", "1a", 0.1223, 0.3383, 0.8258], ["Se", "1a", 0.4977, 0.0355, 0.1466], ["Se", "1a", 0.5112, 0.6632, 0.5309], ["S", "1a", 0.8655, 0.7065, 0.1944]], "relaxed_in": "r²SCAN+rVV10", "starting_structure": "a calculated one from the Open Quantum Materials Database"}, "ground_state": {"method": "r²SCAN+rVV10", "program": "dft", "energy_above_hull_meV_per_atom": 17, "magnetic_order": "none"}, "notes_on_the_results": {"notes": ["The conductivity isn't settled, since at 600 K the calculated widths of its phonons are on average 20.9% of their frequencies, counting none as over 100%, and we trust this perturbation theory only up to 8%. Without four-phonon scattering, whose calculated rates are unsure once they are so high, the mean width would be 10.0%. The fitted force constants give no imaginary phonon.", "The solution itself came to 0.41 W/(m K), as a mean over directions. That and the figures below may be far off, and count as no values. In our tests, crystals that were too anharmonic mostly came out at 0.4 to 0.9 times their measured conductivities, but CuI at 4 times. The force constants were fitted to the forces in 296 randomly displaced supercells, with Born charges found by perturbation theory with r²SCAN.", "By direction, the solution came to 0.40 W/(m K) along a, 0.41 along b and 0.41 along c, and its principal values are 0.33, 0.36 and 0.53. The lowest lies 27° from the normal to a and b.", "The heat capacity is 1.71 MJ/(m³ K). In displacements as large as classical thermal motion's, the cubic forces are 29% of the harmonic ones. The strongest bonds set that figure, which says little of a loosely held atom. Over all the modes, most of which carry little heat, the phonons' widths are on average 20.9% of their frequencies, and would be 10.0% without four-phonon scattering. Four-phonon collisions make 31% of the scattering of those that carry the heat.", "Half of the heat is carried by phonons below 26 cm⁻¹, and nine tenths below 134, in a spectrum that reaches 517 and whose widest gap runs from 276 to 402. Half is carried by free paths of over 3.9 nm, in modes that hold 0.59% of the heat capacity. Half is carried by phonons that are faster than 1.6 km/s, and half by those that live longer than 2.4 ps. These medians follow whichever modes still carry the heat, so more scattering can raise them.", "By frequency, in steps of 20 cm⁻¹ from zero, the shares of the heat are 31, 36, 8, 6, 5, 3, 3, 2, 2 and 1%, with 5% above 200. By branch, counted from the lowest at each wavevector, the first 6 carry 19, 31, 20, 2, 2 and 1%, and the other 18 together 25%.", "These are the 8 modes with the largest shares of the heat on this mesh of 1,331 wavevectors, each with its number of equivalent wavevectors, its frequency, speed and lifetime, and their joint share: branch 3 at q = (0, 1/11, 0), ×2, 22 cm⁻¹, 3.9 km/s, 6.2 ps, 3.2%; branch 2 at q = (0, 1/11, −1/11), ×2, 12 cm⁻¹, 1.9 km/s, 24 ps, 3.0%; branch 3 at q = (1/11, 0, −1/11), ×2, 23 cm⁻¹, 3.9 km/s, 5.3 ps, 2.7%; branch 3 at q = (1/11, −1/11, 0), ×2, 20 cm⁻¹, 3.3 km/s, 5.7 ps, 2.0%; branch 2 at q = (1/11, 0, 0), ×2, 11 cm⁻¹, 1.7 km/s, 20 ps, 1.9%; branch 3 at q = (0, 1/11, −1/11), ×2, 25 cm⁻¹, 4.1 km/s, 3.4 ps, 1.9%; branch 3 at q = (0, 0, 1/11), ×2, 19 cm⁻¹, 3.2 km/s, 4.5 ps, 1.6%; branch 2 at q = (−1/11, 1/11, 1/11), ×2, 15 cm⁻¹, 1.8 km/s, 16 ps, 1.5%. The modes nearest Γ also stand for the longer waves that the mesh misses, so their shares, and those of the lowest frequencies, depend on the mesh. The four-phonon rates are sampled at random, so the lifetime and share of a mode that is scattered mostly that way can be far off.", "It would be 24% higher without four-phonon scattering, 1% higher with one isotope of each element, and the same by relaxation times. Tunnelling between modes gives 57% of it, or 0.23 W/(m K), which is left out of the shares of the heat above. Our own correction for the longest sound waves, which phono3py's mesh samples poorly, gives 6% of the conductivity. In grains of 100 nm, whose walls scatter every phonon, it is 0.39 W/(m K), or 95% as much. That includes 0.23 W/(m K) of tunnelling, which was calculated again with the walls' scattering added to the modes' widths. Of the heat in those grains, tunnelling aside, half is carried below 28 cm⁻¹ and nine tenths below 141, and the lowest three branches carry 67%. Tunnelling isn't calculated again for the mean values without four-phonon scattering and with one isotope of each element, but is held at 0.23 W/(m K).", "By the fitted force constants, the lowest optical mode at Γ is 42 cm⁻¹, with 37% of its kinetic energy on Ag (27% on Ag2 and 11% on Ag1), 33% on Se (19% on Se2) and 29% on Sr; and the lowest mode of the waves that double the cell, at q = (1/2, 1/2, 0), is 28 cm⁻¹, with 85% of its kinetic energy on Ag (43% on Ag1 and 42% on Ag2) and 12% on Se. Under 40 cm⁻¹ the fit can be off by tens of cm⁻¹, and can hide a weak instability. A mode can be low because its atoms are heavy, so these shares needn't show which atom is held most loosely.", "At 600 K its phonons are strongly damped. Heat then also shifts their frequencies, which is left out, and can change the value by a third or more.", "A separate calculation of its harmonic spectrum, by frozen waves, found no imaginary mode at its own wavevectors."]}, "run_times": {"this_property": ["Drawing of randomly displaced supercells: 2 s on 4 vCPUs (AMD EPYC).", "r²SCAN+rVV10 single point, 226 runs: from 4 s (32 atoms, 2×2×2 k-mesh) to 36 s (40 atoms, 9 k-points) on 16 vCPUs, summing to 46 min.", "r²SCAN+rVV10 single point, 74 runs (24 atoms): from 19 s (9 k-points) to 53 s (12 k-points) on 4 vCPUs (Intel Xeon), summing to 35 min.", "r²SCAN DFPT permittivity and Born charges with their ground state (8 atoms, 5×5×5 k-mesh, further k-points of its own for the field's response): 65 s on 16 vCPUs (AMD EPYC).", "phono3py and FourPhonon, phonon Boltzmann transport with three-phonon scattering and randomly sampled four-phonon processes, after a fit of force constants to given forces (8 atoms, 1,331 three-phonon q-points): 23 min on 16 vCPUs (AMD EPYC).", "Together these used 21 vCPU-hours."]}}